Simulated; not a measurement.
{"formula": "CsTbTe2", "space_group": "P6_3/mmc", "property": "refractive index and optical absorption", "method": {"name": "r²SCAN+rVV10 by independent particles, moved to HSE06's gap, without excitons, local fields, phonons or spin–orbit coupling", "program": "our DFT code", "known_error": "We have no test with 4f electrons held in the core, and in our tests on 54 other crystals with direct gaps over 1.2 eV, it missed the refractive index measured below the gap by 3% on average."}, "notes": ["If p, d or f levels of Te form a band edge, spin–orbit coupling mixes them, which can brighten a weak or forbidden transition, though not one that parity forbids, and can shrink the spread between polarisations. The 4f electrons of Tb are held in the core, so every transition from or to them is missing, and the real crystal can absorb light below these onsets.", "The onsets share the error of HSE06's gap. In our tests on six semiconductors with 4f electrons in the core, HSE06's gap was narrower than the measured one, mostly an edge of absorption, by 0.35 eV on average and by up to 0.6.", "The remaining notes are on the crystal's structure and ground state.", "Tb is calculated as trivalent, with its 4f electrons held in the core, so their moment and levels are left out. Its PAW file is pslibrary's, regenerated with an added f projector that was set by agreement with VASP.", "The gap in r²SCAN+rVV10 is typically 20 to 30% too narrow, by our tests.", "With spin–orbit coupling a gap in r²SCAN+rVV10 is usually too narrow, so it needn't be nearer the real one than the gap without.", "The ground state's values with spin–orbit coupling are our DFT code's without it, plus the changes that VASP finds in r²SCAN, since our DFT code can't add it with our PAW files that hold 4f electrons in the core."], "caution": "Some of these results are doubtful; see the notes after them.", "structure": {"cell": {"a": 4.503, "c": 17.703}, "sites": [["Cs", "2c", "1/3", "2/3", 0.25], ["Tb", "2a", 0, 0, 0], ["Te", "4f", "1/3", "2/3", 0.5962]], "relaxed_in": "r²SCAN+rVV10", "starting_structure": "a calculated one, made by putting other elements into a structure from the Materials Project or the Crystallography Open Database and relaxing it with the learned potential PET-OMat"}, "values": {"refractive_index_at_long_wavelengths": 2.48, "electronic_permittivity": 6.15, "refractive_index_at_589_nm": 2.77, "refractive_index_at_589_nm_by_polarisation": {"across c": 2.84, "along c": 2.64}, "birefringence_at_long_wavelengths": 0.107, "birefringence_at_589_nm": 0.203, "abbe_number": null, "onset_of_direct_absorption_at_1_per_μm_eV": 2.77, "onset_above_band_gap_eV": 0.85, "onset_of_direct_absorption_at_10_per_μm_eV": 2.89, "direct_absorption_at_589_nm_per_μm": 0, "efficiency_of_an_ideal_solar_cell_0.5_μm_thick_by_direct_absorption_percent": 4.9}, "ground_state": {"method": "r²SCAN+rVV10", "program": "our DFT code", "energy_above_hull_meV_per_atom": 0, "magnetic_order_without_4f_moments": "none"}, "notes_on_the_results": {"notes": ["Every transition is moved up by 0.41 eV, which makes the least direct gap 2.75 eV, as in HSE06. The band gap in HSE06 is 1.92 eV, and without phonons nothing is absorbed between the two.", "The transition across r²SCAN+rVV10's least direct gap, at Γ, is weak: its Kane energy 2|p|²/m is 0.24 eV, as a mean over polarisations (0.36 across c and 0.00 along c). That is summed over the 4 transitions within about 0.03 eV of the lowest. The first transition at that point whose mean Kane energy is 1 eV or more lies 0.30 eV higher.", "Some polarisation reaches 1 per μm at 2.76 eV, and at 2.86 eV all of them do, a spread of 0.10 eV. By axis, it is first reached at 2.76 eV across c and 2.86 eV along c.", "Up to 10 eV, the mean ε₂, smoothed by 0.1 eV, has peaks of 10 at 3.2 eV, 9.3 at 5.3 eV and 1.9 at 9.6 eV.", "The mean index rises by 0.3694 from 656 to 486 nm, for an Abbe number of 4.8, which doesn't count, since the crystal absorbs at or near those wavelengths.", "Sunlight (AM1.5G) offers 16.4 mA/cm² above the band gap of 1.92 eV, of which a film 500 nm thick on a mirror, with no reflection at its front, absorbs 3.4 by direct transitions. With only the radiative loss of a perfect absorber with that gap, a film's efficiency would be 4.9%. With so indirect a gap a real film also absorbs with a phonon's help, as silicon does, and could be far more efficient.", "Spin–orbit coupling, which is left out, narrows the least direct gap by an estimated 0.31 eV, and may move the onsets by as much. A solar cell's efficiency could be far from this one.", "The remaining notes are on the crystal's structure and ground state.", "The ground state's band edges weren't searched for again with spin–orbit coupling, so its gap with that may be too wide."]}, "run_times": {"this_property": ["Our DFT code, HSE06 single point with band energies (8 atoms, 50 k-points, bands at 3 k-points): 66 s on 16 vCPUs (Intel Xeon).", "Our DFT code, r²SCAN+rVV10 single point with independent-particle optics (8 atoms, 72 k-points, 115 bands, k·p interpolation between the k-points): 74 s on 4 vCPUs (Intel Xeon).", "Our DFT code, r²SCAN+rVV10 single point with independent-particle optics (8 atoms, 72 k-points, 1 k-point for the optics, 28 empty bands): 32 s on 4 vCPUs (Intel Xeon).", "Together these used 25 vCPU-minutes."]}}